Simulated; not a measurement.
{"material": "Zr on Ga₂AsP(110)", "family": "semiconductors under one contact", "design": {"semiconductor": "Ga2AsP", "face": "(110)", "contact": "Zr"}, "name": "Zr on Ga₂AsP(110)", "semiconductor": "Ga2AsP", "semiconductor_face": "(110)", "contact": "Zr", "contact_structure": "hcp", "contact_space_group": "P6_3/mmc", "spin": "none, so any magnetic order is left out", "terminating_element": null, "segregated_element": null, "method": "Periodic cells of alternating semiconductor and contact, each with two interfaces and its own orientation of the contact, which takes the strain. The learned potential PET-MAD chose each cell's endings and arrangement. Our DFT code then relaxed all but the semiconductor's middle in r²SCAN (PAW, 480 eV). A barrier joins r²SCAN's Fermi level to the bulk's HSE06 band edges through the electrostatic potential in that middle, with spin–orbit coupling in the valence edge. It and the interface energy are means of the cell's two interfaces. The interface energy is against the bulk semiconductor and the strained contact, whose strain energy is the learned potential's, at the chemical potentials given, which are in the middle of any range that is left free, and against the pure element for any added atoms. That with no reservoir has each cell at the potentials that favour it least, of those that the two crystals allow with the difference between the two mixed elements held as given. A relaxation has settled once its forces are under 0.12 eV/Å and the next step promises under 0.03 eV, or once they are under 0.35 eV/Å and two steps have gained under 0.03 eV.", "check_against_measurements": {"summary": "The calculated electron barriers were compared with 84 published values, for cleanly laid metals and a few silicides on 16 semiconductors, and their difference between two semiconductors under one contact was 0.42 eV off (root mean square), or 0.38 eV without two partly finished cases. Diamond, SiC, GaN and ZnO were then set aside, as their barriers had been 0.6 to 1.2 eV off in separate checks of changing the contact, and on the other eleven it was 0.30 eV off, against 0.58 eV for predicting none, with barriers that were 0.16 eV too low on average, and nearly 0.4 eV on ZnS, ZnTe and CdTe. The difference between two contacts on one III–V crystal was worse than predicting none, and so was that between two nitrides or other such compounds on Si or Ge. On Ge, counting a later comparison, six of the seven contacts that were calculated under 0.35 eV measure 0.49 to 0.60. The ordered alloys, InAs, GaSb, AlSb, AlP, BP, BAs, BeTe, CdSe, the polar faces of CdS, compound contacts on any of these but Si and Ge, hole barriers, interface energies and the effect of changing the face are unchecked.", "properties": {"electron barrier": {"bar": "missed, with an error in a change of 0.42 eV, against a bar of 0.40 and 1.50 for predicting no change, once two partly finished cases are counted", "least_change_taken_as_resolved": "0.45 eV"}}, "failed": {"a barrier's change between two contacts on one III–V crystal": "an error in a change of 0.22 eV, against a bar of 0.40 and 0.17 for predicting no change", "a barrier's change between two nitrides or other such compounds on Si or Ge": "an error in a change of 0.36 eV, against a bar of 0.40 and 0.26 for predicting no change"}}, "notes": ["arsenic's chemical potential is against its layers as r²SCAN relaxed them, which lie much further apart than in grey arsenic", "every interface is clean and at 0 K; the search lets the outer 3 to 4 Å of each crystal mix, which for a reactive metal can take up most or all of the contact, as that may be only 11 Å thick", "the search is short and can miss the lowest arrangement, and the barriers have no image lowering or band bending", "the k-mesh is shifted to leave out the zone's centre, so states at a band's very edge aren't sampled; a negative barrier means that the Fermi level lies in the band, and its size is rough", "VASP supplied the band edges' small steps from the k-mesh to the true extrema, and the spin–orbit shift", "the two mixed elements' chemical potentials differ as the energies of formation of GaAs and GaP do, or as nearly as the contact allows", "Ga₂AsP is an ordered crystal, which stands for the alloy with equal parts"], "caution": "Some of these results are doubtful; see the notes after them.", "electron_barrier_eV": 0.99, "hole_barrier_eV": 0.82, "hse06_band_gap_eV": 1.81, "interface_energy_J_per_m2": -2.1, "interface_energy_with_no_reservoir_J_per_m2": -1.84, "values_are": "means over the cells", "cells_without_a_result": 0, "barrier_standard_error_eV": 0.09, "barrier_standard_error_is": "from the difference between a cell's two interfaces", "chemical_potentials_against_the_elements_eV": {"Ga": -0.44, "As": -0.44, "P": -0.59, "Zr": 0.0}, "cells": [{"contact_face": "(10-10)", "contact_strains_percent": [5.0, -6.6], "area_angstrom2": 65.6, "formula": "As22Ga40P25Zr41", "electron_barrier_eV": 0.94, "hole_barrier_eV": 0.87, "interface_energy_J_per_m2": -2.4, "rough_electron_barriers_at_the_semiconductors_upper_and_lower_faces_from_the_field_in_its_middle_eV": [1.07, 0.81], "k_mesh": [4, 4, 1], "largest_force_eV_per_angstrom": 0.068, "relaxation_settled": true, "thickest_mixed_layer_angstrom": 4.8, "contact_atoms": 41, "contact_atoms_over_3.6_angstrom_from_the_semiconductors": 9, "structure_from_the_learned_potential": {"lattice_angstrom": [[3.93, 5.561, 0.0], [-7.861, 5.561, 0.0], [-1.122, 2.199, 41.427]], "species": ["Zr", "Zr", "Zr", "Zr", "P", "As", "P", "P", "Zr", "Zr", "Zr", "Zr", "Zr", "Zr", "As", "As", "As", "Ga", "Ga", "Ga", "Zr", "Zr", "Ga", "Ga", "P", "P", "Ga", "P", "As", "Ga", "Ga", "Ga", "As", "As", "Ga", "P", "Ga", "P", "Ga", "P", "As", "Ga", "As", "Ga", "As", "Ga", "Ga", "P", "Ga", "P", "Ga", "P", "As", "Ga", "As", "Ga", "As", "Ga", "Ga", "P", "Ga", "P", "Ga", "P", "As", "Ga", "As", "Ga", "As", "Ga", "Ga", "P", "Ga", "P", "Ga", "P", "As", "As", "As", "Ga", "Ga", "Ga", "Ga", "P", "Ga", "Ga", "P", "P", "Ga", "As", "As", "Ga", "Zr", "As", "Ga", "Zr", "Ga", "Zr", "P", "Zr", "Zr", "P", "Zr", "Zr", "Zr", "Zr", "P", "P", "Zr", "Zr", "Zr", "Zr", "Zr", "Zr", "Zr", "Zr", "Zr", "Zr", "Zr", "Zr", "Zr", "Zr", "Zr", "Zr", "Zr", "Zr", "Zr", "Zr"], "cartesian_positions_angstrom": [[-4.742, 7.551, -17.396], [1.243, 7.706, -17.051], [-2.588, 10.095, -17.141], [-0.447, 4.758, -16.76], [-4.299, 9.268, -15.409], [-5.022, 5.67, -15.343], [-0.341, 6.791, -15.175], [-0.967, 2.933, -15.045], [2.249, 5.956, -14.616], [-6.3, 7.962, -14.382], [-2.864, 7.022, -14.42], [-3.521, 3.613, -14.263], [-2.96, 10.04, -13.28], [-0.366, 5.048, -13.199], [-4.634, 5.865, -12.608], [-0.056, 1.213, -12.638], [2.023, 4.152, -12.359], [-1.414, 7.736, -12.178], [1.306, 7.378, -12.177], [-2.551, 4.392, -11.69], [-4.148, 8.079, -11.136], [0.216, 2.909, -10.674], [-0.187, 5.762, -10.345], [-3.77, 10.869, -10.26], [2.067, 6.895, -9.845], [-1.997, 7.207, -9.744], [-3.728, 5.463, -9.812], [-5.863, 6.83, -9.626], [-0.011, 4.207, -8.04], [-1.947, 2.695, -7.87], [-5.896, 8.294, -7.761], [-1.981, 8.406, -7.739], [-3.961, 9.766, -7.933], [-3.886, 4.172, -7.792], [-3.914, 5.637, -5.86], [-1.948, 6.953, -5.882], [-0.009, 0.033, -5.909], [-5.909, 6.934, -5.847], [0.008, 5.598, -5.939], [1.973, 6.938, -5.906], [-3.93, 4.171, -3.931], [-1.965, 8.293, -3.931], [-3.93, 9.732, -3.931], [-5.896, 8.293, -3.931], [0.0, 4.171, -3.931], [-1.965, 2.732, -3.931], [-3.93, 5.61, -1.965], [-1.965, 6.951, -1.965], [0.0, 0.049, -1.965], [-5.896, 6.951, -1.965], [0.0, 5.61, -1.965], [1.965, 6.951, -1.965], [-3.93, 4.171, 0.0], [-1.965, 8.293, 0.0], [-3.93, 9.732, 0.0], [-5.896, 8.293, 0.0], [0.0, 4.171, 0.0], [-1.965, 2.732, 0.0], [-3.93, 5.61, 1.965], [-1.965, 6.951, 1.965], [0.0, 0.049, 1.965], [-5.896, 6.951, 1.965], [0.0, 5.61, 1.965], [1.965, 6.951, 1.965], [-3.93, 4.171, 3.931], [-1.965, 8.293, 3.931], [-3.93, 9.732, 3.931], [-5.896, 8.293, 3.931], [0.0, 4.171, 3.931], [-1.965, 2.732, 3.931], [-3.949, 5.609, 5.876], [-1.969, 6.909, 5.844], [-0.01, 0.052, 5.888], [-5.909, 6.962, 5.914], [0.015, 5.581, 5.944], [1.968, 6.958, 5.911], [-3.944, 4.108, 7.785], [-3.944, 9.747, 7.85], [0.012, 4.175, 7.984], [-2.008, 8.305, 7.729], [-1.956, 2.726, 7.896], [-5.884, 8.297, 7.903], [-4.006, 5.527, 9.715], [-2.048, 6.912, 9.631], [-3.941, 11.188, 9.815], [0.023, 5.731, 9.892], [2.013, 7.048, 9.915], [-5.888, 6.922, 9.85], [-2.131, 8.156, 11.582], [-4.013, 4.114, 11.743], [-4.068, 9.782, 11.797], [-5.446, 7.667, 12.091], [1.195, 7.437, 12.448], [-0.369, 5.161, 12.35], [0.146, 2.814, 13.042], [-2.864, 6.026, 13.252], [3.373, 5.744, 13.661], [-1.859, 9.528, 13.934], [-3.602, 2.427, 14.944], [-5.981, 7.016, 14.875], [0.384, 5.254, 15.082], [-3.55, 7.691, 15.138], [-1.071, 2.302, 15.4], [-3.138, 4.895, 15.991], [-4.362, 10.085, 16.137], [-1.582, 7.88, 16.658], [-5.728, 5.055, 16.738], [1.175, 3.222, 16.695], [-4.549, 7.32, 17.785], [-0.954, 4.183, 18.047], [1.143, 7.236, 17.724], [-2.935, 9.604, 18.962], [-1.615, 6.848, 19.285], [1.938, 4.454, 18.901], [-3.965, 4.396, 18.913], [0.283, 1.318, 18.358], [0.225, 5.531, 21.255], [-4.129, 8.075, 20.983], [-2.083, 2.566, 20.601], [-5.606, 5.658, 21.345], [-2.644, 5.398, 21.82], [0.76, 2.672, 21.462], [-1.079, 8.329, 21.762], [3.244, 5.498, 21.501], [-0.9, 4.045, 24.018], [-4.522, 7.159, 23.899], [1.304, 7.131, 23.625], [-2.79, 9.622, 23.922]]}, "structure_relaxed_in_r2scan": {"lattice_angstrom": [[3.93, 5.561, 0.0], [-7.861, 5.561, 0.0], [-1.07, 2.169, 41.459]], "species": ["Zr", "Zr", "Zr", "Zr", "P", "As", "P", "P", "Zr", "Zr", "Zr", "Zr", "Zr", "Zr", "As", "As", "As", "Ga", "Ga", "Ga", "Zr", "Zr", "Ga", "Ga", "P", "P", "Ga", "P", "As", "Ga", "Ga", "Ga", "As", "As", "Ga", "P", "Ga", "P", "Ga", "P", "As", "Ga", "As", "Ga", "As", "Ga", "Ga", "P", "Ga", "P", "Ga", "P", "As", "Ga", "As", "Ga", "As", "Ga", "Ga", "P", "Ga", "P", "Ga", "P", "As", "Ga", "As", "Ga", "As", "Ga", "Ga", "P", "Ga", "P", "Ga", "P", "As", "As", "As", "Ga", "Ga", "Ga", "Ga", "P", "Ga", "Ga", "P", "P", "Ga", "As", "As", "Ga", "Zr", "As", "Ga", "Zr", "Ga", "Zr", "P", "Zr", "Zr", "P", "Zr", "Zr", "Zr", "Zr", "P", "P", "Zr", "Zr", "Zr", "Zr", "Zr", "Zr", "Zr", "Zr", "Zr", "Zr", "Zr", "Zr", "Zr", "Zr", "Zr", "Zr", "Zr", "Zr", "Zr", "Zr"], "cartesian_positions_angstrom": [[-4.771, 7.59, -17.36], [1.229, 7.765, -17.067], [-2.632, 10.115, -17.005], [-0.432, 4.758, -16.795], [-4.378, 9.313, -15.377], [-4.934, 5.7, -15.347], [-0.337, 6.765, -15.188], [-0.995, 2.953, -15.068], [2.219, 5.97, -14.612], [-6.335, 7.914, -14.424], [-2.826, 7.138, -14.459], [-3.516, 3.595, -14.274], [-2.975, 10.065, -13.278], [-0.395, 5.016, -13.172], [-4.593, 5.848, -12.658], [-0.081, 1.233, -12.617], [2.009, 4.108, -12.362], [-1.398, 7.728, -12.192], [1.298, 7.306, -12.196], [-2.606, 4.263, -11.687], [-4.128, 8.051, -11.176], [0.234, 2.872, -10.62], [-0.161, 5.74, -10.326], [-3.655, 10.828, -10.312], [2.049, 6.896, -9.834], [-1.978, 7.184, -9.757], [-3.675, 5.453, -9.835], [-5.841, 6.838, -9.614], [-0.004, 4.197, -8.028], [-1.968, 2.695, -7.878], [-5.889, 8.286, -7.742], [-1.988, 8.399, -7.755], [-3.967, 9.776, -7.939], [-3.897, 4.184, -7.791], [-3.913, 5.637, -5.863], [-1.946, 6.956, -5.882], [-0.021, 0.035, -5.917], [-5.911, 6.927, -5.834], [0.01, 5.595, -5.941], [1.968, 6.947, -5.899], [-3.93, 4.171, -3.931], [-1.965, 8.293, -3.931], [-3.93, 9.732, -3.931], [-5.896, 8.293, -3.931], [0.0, 4.171, -3.931], [-1.965, 2.732, -3.931], [-3.93, 5.61, -1.965], [-1.965, 6.951, -1.965], [0.0, 0.049, -1.965], [-5.896, 6.951, -1.965], [0.0, 5.61, -1.965], [1.965, 6.951, -1.965], [-3.93, 4.171, 0.0], [-1.965, 8.293, 0.0], [-3.93, 9.732, 0.0], [-5.896, 8.293, 0.0], [0.0, 4.171, 0.0], [-1.965, 2.732, 0.0], [-3.93, 5.61, 1.965], [-1.965, 6.951, 1.965], [0.0, 0.049, 1.965], [-5.896, 6.951, 1.965], [0.0, 5.61, 1.965], [1.965, 6.951, 1.965], [-3.93, 4.171, 3.931], [-1.965, 8.293, 3.931], [-3.93, 9.732, 3.931], [-5.896, 8.293, 3.931], [0.0, 4.171, 3.931], [-1.965, 2.732, 3.931], [-3.952, 5.623, 5.869], [-1.971, 6.927, 5.847], [-0.011, 0.061, 5.887], [-5.91, 6.973, 5.91], [0.014, 5.6, 5.938], [1.97, 6.969, 5.912], [-3.943, 4.123, 7.77], [-3.953, 9.766, 7.849], [0.005, 4.188, 7.966], [-2.015, 8.323, 7.734], [-1.962, 2.733, 7.903], [-5.893, 8.305, 7.899], [-4.016, 5.578, 9.678], [-2.047, 6.929, 9.62], [-3.962, 11.207, 9.824], [0.015, 5.737, 9.889], [1.999, 7.067, 9.925], [-5.908, 6.944, 9.842], [-2.125, 8.174, 11.569], [-4.025, 4.122, 11.663], [-4.075, 9.766, 11.792], [-5.408, 7.612, 12.102], [1.113, 7.442, 12.461], [-0.4, 5.135, 12.338], [0.158, 2.799, 13.031], [-2.944, 6.034, 13.209], [3.364, 5.721, 13.657], [-1.791, 9.527, 13.923], [-3.631, 2.41, 14.916], [-5.988, 7.008, 14.884], [0.415, 5.251, 15.085], [-3.562, 7.711, 15.124], [-1.082, 2.31, 15.425], [-3.13, 4.887, 15.963], [-4.378, 10.11, 16.197], [-1.581, 7.846, 16.654], [-5.726, 5.043, 16.736], [1.177, 3.21, 16.707], [-4.543, 7.312, 17.798], [-0.96, 4.167, 18.025], [1.19, 7.187, 17.759], [-2.906, 9.55, 18.961], [-1.589, 6.778, 19.304], [1.951, 4.447, 18.952], [-3.973, 4.358, 18.891], [0.259, 1.288, 18.384], [0.257, 5.51, 21.326], [-4.078, 8.083, 20.993], [-1.986, 2.613, 20.572], [-5.589, 5.661, 21.263], [-2.625, 5.43, 21.818], [0.819, 2.64, 21.576], [-0.976, 8.342, 21.707], [3.254, 5.527, 21.551], [-0.91, 3.979, 24.058], [-4.48, 7.157, 23.887], [1.339, 7.14, 23.583], [-2.719, 9.6, 23.883]]}}, {"contact_face": "(10-11)", "contact_strains_percent": [-3.1, -5.3], "area_angstrom2": 87.4, "formula": "As28Ga58P35Zr61", "electron_barrier_eV": 1.04, "hole_barrier_eV": 0.77, "interface_energy_J_per_m2": -2.16, "rough_electron_barriers_at_the_semiconductors_upper_and_lower_faces_from_the_field_in_its_middle_eV": [0.8, 1.28], "k_mesh": [4, 4, 1], "largest_force_eV_per_angstrom": 0.026, "relaxation_settled": true, "thickest_mixed_layer_angstrom": 4.8, "contact_atoms": 61, "contact_atoms_over_3.6_angstrom_from_the_semiconductors": 22, "structure_from_the_learned_potential": {"lattice_angstrom": [[7.861, 5.561, 0.0], [-7.861, 5.561, 0.0], [1.914, -3.724, 44.116]], "species": ["Zr", "Zr", "Zr", "Zr", "Zr", "Zr", "Zr", "Zr", "Zr", "Zr", "P", "P", "P", "P", "Ga", "P", "Zr", "Zr", "Zr", "Zr", "Zr", "Zr", "Zr", "Zr", "As", "As", "As", "Zr", "As", "Ga", "Zr", "Ga", "Zr", "Ga", "Ga", "Ga", "Ga", "Ga", "P", "P", "Ga", "Ga", "Ga", "P", "P", "Ga", "As", "Ga", "Ga", "As", "Ga", "As", "As", "Ga", "P", "Ga", "P", "Ga", "P", "Ga", "P", "As", "Ga", "As", "Ga", "As", "Ga", "As", "Ga", "Ga", "P", "Ga", "P", "Ga", "P", "Ga", "P", "As", "Ga", "As", "Ga", "As", "Ga", "As", "Ga", "Ga", "P", "Ga", "P", "Ga", "P", "Ga", "P", "As", "Ga", "As", "Ga", "As", "Ga", "As", "Ga", "Ga", "P", "Ga", "P", "Ga", "P", "Ga", "P", "As", "As", "As", "As", "Ga", "Ga", "Ga", "Ga", "Ga", "Ga", "Ga", "Ga", "P", "P", "P", "P", "As", "As", "As", "As", "Ga", "Ga", "Ga", "Ga", "Zr", "Ga", "Ga", "Ga", "P", "Zr", "Zr", "Zr", "Zr", "P", "P", "Zr", "Zr", "Zr", "Zr", "P", "Zr", "P", "P", "Zr", "Zr", "Zr", "Zr", "Zr", "Zr", "Zr", "Zr", "Zr", "Zr", "Zr", "Zr", "Zr", "Zr", "Zr", "Zr", "Zr", "Zr", "Zr", "Zr", "Zr", "Zr", "Zr", "Zr", "Zr", "Zr", "Zr", "Zr", "Zr", "Zr"], "cartesian_positions_angstrom": [[-4.647, 5.42, -18.758], [1.525, 5.259, -18.282], [4.702, 5.35, -18.206], [-1.594, 5.348, -18.151], [0.062, 10.884, -18.106], [1.57, 8.146, -17.821], [-1.631, 8.216, -17.813], [-0.474, 2.684, -17.729], [2.731, 2.628, -17.734], [-3.459, 3.046, -16.965], [-5.513, 4.76, -16.506], [5.949, 6.522, -16.201], [4.479, 3.492, -16.084], [0.076, 9.16, -15.968], [1.2, 3.797, -15.746], [-1.463, 4.318, -15.515], [-3.468, 6.125, -15.596], [3.245, 5.821, -15.408], [-0.113, 6.586, -15.351], [0.782, 0.93, -15.208], [-1.632, 10.064, -14.307], [2.164, 8.983, -14.284], [-2.574, 2.432, -14.038], [3.236, 2.904, -13.851], [-2.009, 7.453, -13.62], [1.688, 6.413, -13.335], [-5.159, 5.93, -13.299], [0.182, 4.059, -13.131], [-0.535, 1.265, -12.846], [4.165, 5.65, -12.571], [-2.721, 5.27, -12.276], [0.528, 10.22, -12.155], [0.029, 7.543, -11.682], [-3.035, 8.806, -11.536], [3.31, 8.692, -11.568], [1.956, 2.797, -11.401], [-1.744, 2.881, -11.236], [0.042, 4.869, -10.448], [-2.069, 7.094, -10.097], [2.12, 7.268, -9.956], [3.95, 5.724, -9.999], [-4.043, 5.384, -9.858], [0.086, 11.06, -9.809], [-5.864, 6.888, -9.605], [5.999, 6.864, -9.561], [-2.025, 8.261, -7.915], [0.003, 4.232, -8.003], [2.021, 8.301, -7.828], [1.944, 2.771, -7.772], [3.902, 4.208, -7.989], [-1.904, 2.745, -7.716], [-0.002, 9.641, -7.854], [-3.877, 4.174, -7.773], [-3.932, 5.636, -5.86], [1.985, 6.93, -5.898], [-0.007, 0.014, -5.906], [-1.975, 6.958, -5.921], [0.004, 5.615, -5.951], [5.908, 6.921, -5.831], [3.941, 5.579, -5.936], [-5.912, 6.948, -5.859], [-3.93, 4.171, -3.931], [1.965, 8.293, -3.931], [0.0, 9.732, -3.931], [-1.965, 8.293, -3.931], [0.0, 4.171, -3.931], [-1.965, 2.732, -3.931], [3.93, 4.171, -3.931], [1.965, 2.732, -3.931], [-3.93, 5.61, -1.965], [1.965, 6.951, -1.965], [0.0, 0.049, -1.965], [-1.965, 6.951, -1.965], [0.0, 5.61, -1.965], [5.896, 6.951, -1.965], [3.93, 5.61, -1.965], [-5.896, 6.951, -1.965], [-3.93, 4.171, 0.0], [1.965, 8.293, 0.0], [0.0, 9.732, 0.0], [-1.965, 8.293, 0.0], [0.0, 4.171, 0.0], [-1.965, 2.732, 0.0], [3.93, 4.171, 0.0], [1.965, 2.732, 0.0], [-3.93, 5.61, 1.965], [1.965, 6.951, 1.965], [0.0, 0.049, 1.965], [-1.965, 6.951, 1.965], [0.0, 5.61, 1.965], [5.896, 6.951, 1.965], [3.93, 5.61, 1.965], [-5.896, 6.951, 1.965], [-3.93, 4.171, 3.931], [1.965, 8.293, 3.931], [0.0, 9.732, 3.931], [-1.965, 8.293, 3.931], [0.0, 4.171, 3.931], [-1.965, 2.732, 3.931], [3.93, 4.171, 3.931], [1.965, 2.732, 3.931], [-3.934, 5.598, 5.901], [1.965, 6.961, 5.912], [-0.011, 0.036, 5.896], [-1.97, 6.943, 5.907], [0.003, 5.614, 5.875], [5.886, 6.945, 5.898], [3.924, 5.613, 5.872], [-5.898, 6.933, 5.897], [-0.009, 4.119, 7.803], [3.936, 4.167, 7.834], [-0.016, 9.713, 7.874], [-3.933, 4.186, 7.904], [-1.991, 2.731, 7.854], [1.983, 2.724, 7.844], [1.965, 8.308, 7.888], [-1.979, 8.272, 7.88], [0.006, 5.603, 9.683], [3.915, 5.666, 9.733], [-0.028, 11.215, 9.77], [-3.924, 5.566, 9.92], [5.895, 6.994, 9.849], [1.907, 6.933, 9.835], [-1.949, 6.937, 9.884], [-5.89, 6.95, 9.857], [3.98, 4.211, 11.681], [0.059, 4.281, 11.726], [-4.085, 3.766, 11.747], [0.047, 9.97, 11.875], [2.015, 2.658, 11.884], [-1.792, 8.217, 11.897], [-1.806, 2.615, 11.932], [1.868, 7.732, 12.128], [-5.646, 5.518, 13.199], [3.933, 6.076, 13.38], [-0.031, 6.207, 13.412], [6.872, 6.312, 13.618], [-3.107, 5.721, 13.915], [-3.782, 8.26, 14.006], [0.447, 3.349, 14.299], [-0.492, 8.91, 14.389], [-3.502, 3.184, 14.475], [2.752, 4.568, 15.073], [1.934, 9.501, 15.241], [1.813, 6.795, 15.647], [-1.305, 5.733, 15.828], [5.16, 5.502, 15.869], [-7.494, 6.023, 16.035], [-1.442, 2.597, 16.067], [-4.332, 5.956, 16.19], [-2.38, 8.186, 16.218], [1.988, 2.415, 16.236], [0.338, 3.722, 17.796], [1.993, 9.244, 17.886], [3.566, 3.725, 17.817], [-2.841, 3.703, 18.047], [-0.99, 9.279, 18.075], [6.593, 6.696, 18.568], [0.45, 6.626, 18.546], [3.459, 6.656, 18.58], [-2.673, 6.688, 18.643], [-5.926, 6.716, 18.723], [5.107, 4.779, 20.614], [1.939, 4.738, 20.562], [0.378, 10.364, 20.709], [-4.284, 4.818, 20.692], [-1.172, 4.786, 20.619], [5.083, 7.761, 21.23], [1.933, 7.796, 21.002], [0.335, 2.209, 21.098], [-4.303, 7.789, 21.196], [-1.201, 7.778, 21.156], [6.767, 5.957, 23.313], [3.449, 5.958, 23.164], [-5.937, 5.981, 23.292], [-2.758, 6.011, 23.358], [0.435, 6.023, 23.325], [-1.143, 3.492, 23.597], [-4.521, 3.417, 23.66], [1.941, 3.379, 23.698], [-2.766, 9.016, 23.784], [0.339, 8.929, 23.691]]}, "structure_relaxed_in_r2scan": {"lattice_angstrom": [[7.861, 5.561, 0.0], [-7.861, 5.561, 0.0], [1.903, -3.58, 44.056]], "species": ["Zr", "Zr", "Zr", "Zr", "Zr", "Zr", "Zr", "Zr", "Zr", "Zr", "P", "P", "P", "P", "Ga", "P", "Zr", "Zr", "Zr", "Zr", "Zr", "Zr", "Zr", "Zr", "As", "As", "As", "Zr", "As", "Ga", "Zr", "Ga", "Zr", "Ga", "Ga", "Ga", "Ga", "Ga", "P", "P", "Ga", "Ga", "Ga", "P", "P", "Ga", "As", "Ga", "Ga", "As", "Ga", "As", "As", "Ga", "P", "Ga", "P", "Ga", "P", "Ga", "P", "As", "Ga", "As", "Ga", "As", "Ga", "As", "Ga", "Ga", "P", "Ga", "P", "Ga", "P", "Ga", "P", "As", "Ga", "As", "Ga", "As", "Ga", "As", "Ga", "Ga", "P", "Ga", "P", "Ga", "P", "Ga", "P", "As", "Ga", "As", "Ga", "As", "Ga", "As", "Ga", "Ga", "P", "Ga", "P", "Ga", "P", "Ga", "P", "As", "As", "As", "As", "Ga", "Ga", "Ga", "Ga", "Ga", "Ga", "Ga", "Ga", "P", "P", "P", "P", "As", "As", "As", "As", "Ga", "Ga", "Ga", "Ga", "Zr", "Ga", "Ga", "Ga", "P", "Zr", "Zr", "Zr", "Zr", "P", "P", "Zr", "Zr", "Zr", "Zr", "P", "Zr", "P", "P", "Zr", "Zr", "Zr", "Zr", "Zr", "Zr", "Zr", "Zr", "Zr", "Zr", "Zr", "Zr", "Zr", "Zr", "Zr", "Zr", "Zr", "Zr", "Zr", "Zr", "Zr", "Zr", "Zr", "Zr", "Zr", "Zr", "Zr", "Zr", "Zr", "Zr"], "cartesian_positions_angstrom": [[-4.668, 5.463, -18.722], [1.573, 5.306, -18.336], [4.692, 5.359, -18.211], [-1.536, 5.411, -18.01], [0.037, 10.899, -18.054], [1.559, 8.201, -17.91], [-1.684, 8.219, -17.777], [-0.496, 2.665, -17.818], [2.732, 2.666, -17.753], [-3.438, 3.032, -16.97], [-5.433, 4.721, -16.473], [5.967, 6.535, -16.216], [4.434, 3.504, -16.074], [0.108, 9.136, -15.997], [1.116, 3.894, -15.82], [-1.499, 4.303, -15.484], [-3.47, 6.158, -15.557], [3.252, 5.844, -15.419], [-0.14, 6.642, -15.302], [0.793, 0.945, -15.27], [-1.625, 10.03, -14.404], [2.136, 9.065, -14.235], [-2.665, 2.436, -13.982], [3.125, 2.942, -13.862], [-2.06, 7.477, -13.591], [1.706, 6.458, -13.339], [-5.207, 5.963, -13.275], [0.165, 4.097, -13.137], [-0.571, 1.251, -12.907], [4.218, 5.606, -12.59], [-2.76, 5.226, -12.335], [0.293, 10.18, -12.135], [-0.012, 7.432, -11.696], [-3.209, 8.778, -11.5], [3.356, 8.721, -11.502], [1.84, 2.741, -11.392], [-1.729, 2.85, -11.232], [-0.009, 4.79, -10.459], [-2.161, 7.146, -10.083], [2.135, 7.296, -9.985], [3.973, 5.767, -10.019], [-4.028, 5.404, -9.856], [0.065, 11.024, -9.786], [-5.893, 6.853, -9.6], [6.015, 6.862, -9.542], [-2.031, 8.268, -7.899], [0.0, 4.231, -8.0], [2.025, 8.292, -7.839], [1.948, 2.764, -7.782], [3.902, 4.217, -7.991], [-1.899, 2.736, -7.706], [0.001, 9.629, -7.815], [-3.874, 4.168, -7.774], [-3.933, 5.635, -5.868], [1.983, 6.934, -5.896], [0.001, 0.022, -5.902], [-1.977, 6.958, -5.908], [0.002, 5.622, -5.955], [5.906, 6.916, -5.821], [3.935, 5.583, -5.938], [-5.908, 6.953, -5.859], [-3.93, 4.171, -3.931], [1.965, 8.293, -3.931], [0.0, 9.732, -3.931], [-1.965, 8.293, -3.931], [0.0, 4.171, -3.931], [-1.965, 2.732, -3.931], [3.93, 4.171, -3.931], [1.965, 2.732, -3.931], [-3.93, 5.61, -1.965], [1.965, 6.951, -1.965], [0.0, 0.049, -1.965], [-1.965, 6.951, -1.965], [0.0, 5.61, -1.965], [5.896, 6.951, -1.965], [3.93, 5.61, -1.965], [-5.896, 6.951, -1.965], [-3.93, 4.171, 0.0], [1.965, 8.293, 0.0], [0.0, 9.732, 0.0], [-1.965, 8.293, 0.0], [0.0, 4.171, 0.0], [-1.965, 2.732, 0.0], [3.93, 4.171, 0.0], [1.965, 2.732, 0.0], [-3.93, 5.61, 1.965], [1.965, 6.951, 1.965], [0.0, 0.049, 1.965], [-1.965, 6.951, 1.965], [0.0, 5.61, 1.965], [5.896, 6.951, 1.965], [3.93, 5.61, 1.965], [-5.896, 6.951, 1.965], [-3.93, 4.171, 3.931], [1.965, 8.293, 3.931], [0.0, 9.732, 3.931], [-1.965, 8.293, 3.931], [0.0, 4.171, 3.931], [-1.965, 2.732, 3.931], [3.93, 4.171, 3.931], [1.965, 2.732, 3.931], [-3.932, 5.608, 5.897], [1.968, 6.969, 5.92], [-0.008, 0.035, 5.902], [-1.961, 6.942, 5.9], [0.011, 5.615, 5.877], [5.888, 6.946, 5.896], [3.925, 5.617, 5.875], [-5.899, 6.94, 5.894], [-0.007, 4.119, 7.793], [3.951, 4.152, 7.818], [-0.013, 9.715, 7.881], [-3.931, 4.205, 7.895], [-1.996, 2.74, 7.844], [1.987, 2.723, 7.85], [1.979, 8.315, 7.907], [-1.972, 8.256, 7.882], [0.005, 5.612, 9.665], [3.949, 5.642, 9.715], [-0.04, 11.248, 9.758], [-3.946, 5.577, 9.925], [5.884, 7.027, 9.838], [1.948, 6.892, 9.818], [-1.953, 6.942, 9.89], [-5.894, 6.965, 9.844], [3.972, 4.173, 11.683], [0.028, 4.307, 11.71], [-4.184, 3.79, 11.746], [-0.052, 10.111, 11.899], [2.002, 2.673, 11.868], [-1.749, 8.2, 11.926], [-1.867, 2.663, 11.94], [2.048, 7.456, 12.192], [-5.727, 5.535, 13.258], [3.984, 5.979, 13.423], [-0.048, 6.266, 13.333], [6.889, 6.303, 13.549], [-3.149, 5.734, 13.877], [-3.763, 8.297, 14.066], [0.474, 3.357, 14.262], [-0.481, 8.945, 14.373], [-3.488, 3.163, 14.472], [2.736, 4.542, 15.244], [1.949, 9.479, 15.254], [1.751, 6.81, 15.566], [-1.309, 5.687, 15.761], [5.199, 5.487, 15.851], [-7.47, 6.08, 15.958], [-1.383, 2.671, 16.056], [-4.333, 5.964, 16.168], [-2.307, 8.159, 16.236], [2.04, 2.419, 16.23], [0.402, 3.791, 17.741], [2.029, 9.22, 17.884], [3.652, 3.672, 17.817], [-2.816, 3.662, 18.053], [-0.932, 9.303, 18.072], [6.647, 6.719, 18.538], [0.444, 6.662, 18.523], [3.474, 6.633, 18.489], [-2.656, 6.649, 18.601], [-5.944, 6.722, 18.698], [5.117, 4.84, 20.58], [1.949, 4.753, 20.506], [0.346, 10.429, 20.744], [-4.29, 4.866, 20.669], [-1.163, 4.804, 20.587], [5.123, 7.796, 21.205], [1.948, 7.826, 20.925], [0.322, 2.252, 21.082], [-4.295, 7.826, 21.111], [-1.204, 7.821, 21.095], [6.808, 5.953, 23.54], [3.457, 6.074, 23.074], [-5.939, 6.08, 23.279], [-2.738, 6.087, 23.305], [0.473, 6.069, 23.261], [-1.124, 3.533, 23.544], [-4.516, 3.523, 23.572], [1.937, 3.497, 23.629], [-2.806, 9.092, 23.652], [0.382, 8.939, 23.595]]}}, {"contact_face": "(0001)", "contact_strains_percent": [-1.0, -3.1], "area_angstrom2": 87.4, "formula": "As30Ga54P29Zr61", "electron_barrier_eV": 0.99, "hole_barrier_eV": 0.82, "interface_energy_J_per_m2": -1.75, "k_mesh": [6, 2, 1], "largest_force_eV_per_angstrom": 0.102, "relaxation_settled": true, "thickest_mixed_layer_angstrom": 4.9, "contact_atoms": 61, "contact_atoms_over_3.6_angstrom_from_the_semiconductors": 20, "structure_from_the_learned_potential": {"lattice_angstrom": [[0.0, 5.561, 0.0], [-15.722, 0.0, 0.0], [3.013, 2.842, 42.933]], "species": ["Zr", "Zr", "Zr", "Zr", "Zr", "Zr", "Zr", "Zr", "Zr", "Zr", "P", "P", "P", "Ga", "Zr", "Zr", "Zr", "Zr", "Zr", "Ga", "Zr", "Zr", "Ga", "P", "Zr", "As", "P", "Zr", "Ga", "Ga", "Ga", "Ga", "As", "Zr", "As", "As", "As", "Ga", "P", "P", "P", "Ga", "P", "Ga", "Ga", "Ga", "Ga", "Ga", "Ga", "Ga", "As", "As", "As", "As", "Ga", "P", "Ga", "P", "Ga", "P", "Ga", "P", "As", "Ga", "As", "Ga", "As", "Ga", "As", "Ga", "Ga", "P", "Ga", "P", "Ga", "P", "Ga", "P", "As", "Ga", "As", "Ga", "As", "Ga", "As", "Ga", "Ga", "P", "Ga", "P", "Ga", "P", "Ga", "P", "As", "Ga", "As", "Ga", "As", "Ga", "As", "Ga", "Ga", "P", "Ga", "P", "Ga", "P", "Ga", "P", "As", "As", "Ga", "Ga", "As", "Ga", "As", "Ga", "Ga", "P", "Ga", "Zr", "P", "Zr", "Ga", "Ga", "As", "Zr", "P", "Zr", "Zr", "P", "Zr", "As", "Zr", "Zr", "Zr", "Zr", "Zr", "Ga", "As", "Ga", "As", "As", "Zr", "Zr", "Zr", "Zr", "Zr", "Zr", "Zr", "Zr", "Zr", "Zr", "Zr", "Zr", "Zr", "Zr", "Zr", "Zr", "Zr", "Zr", "Zr", "Zr", "Zr", "Zr", "Zr", "Zr", "Zr", "Zr", "Zr", "Zr", "Zr", "Zr"], "cartesian_positions_angstrom": [[-15.139, 3.065, -18.984], [-3.979, 5.621, -18.81], [-10.671, 4.776, -19.02], [-2.419, 2.829, -18.642], [-7.325, 4.92, -18.829], [-9.049, 2.047, -18.758], [-12.331, 1.705, -18.604], [-5.862, 2.281, -18.199], [-0.614, 5.847, -17.951], [-13.31, 4.653, -16.943], [-14.266, 1.69, -16.786], [-10.885, 3.186, -16.907], [-7.783, 0.737, -16.657], [-2.821, 4.566, -16.504], [-0.496, 3.244, -16.096], [-5.524, 4.916, -16.051], [-10.404, 0.457, -16.134], [-3.285, 1.718, -15.879], [-8.423, 3.488, -15.914], [-5.974, 2.253, -15.412], [-12.596, 2.394, -14.789], [-15.358, 0.524, -14.567], [-12.559, 5.258, -14.223], [-4.938, 0.573, -13.906], [-7.636, 0.536, -13.963], [-9.867, 2.007, -13.907], [-1.749, 1.979, -13.787], [-2.368, 4.682, -13.729], [-10.004, 4.624, -13.639], [-15.142, 3.246, -13.547], [-5.858, 3.634, -13.251], [-13.868, 1.308, -12.27], [-0.149, 4.943, -12.072], [-3.82, 1.823, -11.989], [-11.867, 4.076, -11.949], [-7.906, 4.353, -11.89], [-3.873, 4.445, -11.588], [-9.79, 2.733, -11.541], [-5.8, 1.534, -9.914], [-2.052, 1.5, -9.854], [-13.759, 1.314, -9.893], [-11.805, 5.533, -9.898], [-9.789, 1.296, -9.746], [-7.693, 5.67, -9.837], [-0.12, 5.696, -9.758], [-3.957, 5.697, -9.46], [-13.74, 2.759, -7.939], [-1.979, 2.723, -7.855], [-5.902, 2.724, -7.879], [-9.797, 2.728, -7.833], [-0.017, 4.15, -7.902], [-11.762, 4.151, -7.898], [-7.839, 4.184, -7.893], [-3.94, 4.126, -7.696], [-11.797, 0.047, -5.91], [-13.759, 1.398, -5.952], [-7.852, 0.031, -5.898], [-9.819, 1.379, -5.89], [-3.935, 0.09, -5.829], [-5.909, 1.397, -5.896], [0.01, 0.027, -5.912], [-1.95, 1.385, -5.887], [-11.791, 4.171, -3.931], [-13.756, 2.732, -3.931], [-7.861, 4.171, -3.931], [-9.826, 2.732, -3.931], [-3.93, 4.171, -3.931], [-5.896, 2.732, -3.931], [0.0, 4.171, -3.931], [-1.965, 2.732, -3.931], [-11.791, 0.049, -1.965], [-13.756, 1.39, -1.965], [-7.861, 0.049, -1.965], [-9.826, 1.39, -1.965], [-3.93, 0.049, -1.965], [-5.896, 1.39, -1.965], [0.0, 0.049, -1.965], [-1.965, 1.39, -1.965], [-11.791, 4.171, 0.0], [-13.756, 2.732, 0.0], [-7.861, 4.171, 0.0], [-9.826, 2.732, 0.0], [-3.93, 4.171, 0.0], [-5.896, 2.732, 0.0], [0.0, 4.171, 0.0], [-1.965, 2.732, 0.0], [-11.791, 0.049, 1.965], [-13.756, 1.39, 1.965], [-7.861, 0.049, 1.965], [-9.826, 1.39, 1.965], [-3.93, 0.049, 1.965], [-5.896, 1.39, 1.965], [0.0, 0.049, 1.965], [-1.965, 1.39, 1.965], [-11.791, 4.171, 3.931], [-13.756, 2.732, 3.931], [-7.861, 4.171, 3.931], [-9.826, 2.732, 3.931], [-3.93, 4.171, 3.931], [-5.896, 2.732, 3.931], [0.0, 4.171, 3.931], [-1.965, 2.732, 3.931], [-11.775, 0.02, 5.866], [-13.767, 1.358, 5.848], [-7.832, 0.097, 5.834], [-9.824, 1.353, 5.813], [-3.913, -0.028, 6.021], [-5.852, 1.389, 5.905], [-0.058, 0.096, 5.879], [-2.009, 1.432, 6.002], [-11.703, 4.024, 7.736], [-7.928, 4.229, 7.777], [-13.804, 2.797, 7.691], [-5.938, 2.764, 7.825], [-0.014, 4.36, 7.978], [-9.695, 2.569, 7.801], [-3.95, 4.209, 8.169], [-1.963, 2.698, 8.1], [-11.724, 5.604, 9.523], [-13.79, 1.199, 9.51], [-9.185, 0.95, 9.646], [-15.481, 2.939, 10.138], [-6.336, 1.396, 9.781], [-7.58, 4.036, 10.41], [-4.253, 5.831, 10.233], [-2.058, 1.498, 10.717], [-13.116, 4.42, 11.378], [-15.506, 5.597, 11.568], [-1.693, 3.803, 11.554], [-12.438, 1.892, 11.691], [-10.337, 5.098, 11.905], [-9.605, 2.574, 11.714], [-7.422, 1.176, 12.075], [-5.418, 4.31, 12.255], [-2.879, 5.172, 13.323], [-0.349, 2.442, 13.528], [-7.885, 3.949, 13.513], [-13.011, 5.086, 13.968], [-10.5, 2.097, 14.138], [-5.666, 6.022, 14.088], [-0.122, 5.243, 14.356], [-13.274, 2.339, 14.411], [-3.026, 2.2, 14.323], [-10.238, 4.895, 14.688], [-7.722, 0.752, 15.763], [-1.256, 1.096, 16.457], [-15.059, 3.62, 16.503], [-4.259, 0.729, 16.406], [-2.401, 3.846, 16.345], [-5.509, 3.444, 15.381], [-13.862, 0.841, 16.656], [-11.977, 3.724, 16.71], [-8.772, 3.46, 16.55], [-10.785, 0.924, 16.89], [-0.912, 2.621, 19.236], [-15.286, 5.435, 19.137], [-3.975, 2.602, 18.853], [-2.626, 5.367, 19.084], [-6.944, 2.244, 18.585], [-5.911, 4.98, 18.526], [-10.486, 2.659, 19.306], [-8.92, 5.486, 18.923], [-13.538, 2.74, 19.152], [-12.039, 5.426, 19.591], [-1.217, 0.733, 21.882], [-14.876, 3.885, 21.804], [-4.256, 0.64, 21.519], [-2.636, 3.577, 21.72], [-7.175, 0.678, 21.326], [-5.654, 3.436, 21.376], [-10.052, 0.919, 22.02], [-8.624, 3.541, 21.275], [-13.828, 1.172, 21.651], [-11.717, 3.463, 22.12]]}, "structure_relaxed_in_r2scan": {"lattice_angstrom": [[0.0, 5.561, 0.0], [-15.722, 0.0, 0.0], [3.102, 2.853, 42.876]], "species": ["Zr", "Zr", "Zr", "Zr", "Zr", "Zr", "Zr", "Zr", "Zr", "Zr", "P", "P", "P", "Ga", "Zr", "Zr", "Zr", "Zr", "Zr", "Ga", "Zr", "Zr", "Ga", "P", "Zr", "As", "P", "Zr", "Ga", "Ga", "Ga", "Ga", "As", "Zr", "As", "As", "As", "Ga", "P", "P", "P", "Ga", "P", "Ga", "Ga", "Ga", "Ga", "Ga", "Ga", "Ga", "As", "As", "As", "As", "Ga", "P", "Ga", "P", "Ga", "P", "Ga", "P", "As", "Ga", "As", "Ga", "As", "Ga", "As", "Ga", "Ga", "P", "Ga", "P", "Ga", "P", "Ga", "P", "As", "Ga", "As", "Ga", "As", "Ga", "As", "Ga", "Ga", "P", "Ga", "P", "Ga", "P", "Ga", "P", "As", "Ga", "As", "Ga", "As", "Ga", "As", "Ga", "Ga", "P", "Ga", "P", "Ga", "P", "Ga", "P", "As", "As", "Ga", "Ga", "As", "Ga", "As", "Ga", "Ga", "P", "Ga", "Zr", "P", "Zr", "Ga", "Ga", "As", "Zr", "P", "Zr", "Zr", "P", "Zr", "As", "Zr", "Zr", "Zr", "Zr", "Zr", "Ga", "As", "Ga", "As", "As", "Zr", "Zr", "Zr", "Zr", "Zr", "Zr", "Zr", "Zr", "Zr", "Zr", "Zr", "Zr", "Zr", "Zr", "Zr", "Zr", "Zr", "Zr", "Zr", "Zr", "Zr", "Zr", "Zr", "Zr", "Zr", "Zr", "Zr", "Zr", "Zr", "Zr"], "cartesian_positions_angstrom": [[-15.263, 2.968, -19.005], [-4.108, 5.524, -18.849], [-10.668, 4.779, -19.019], [-2.489, 2.774, -18.604], [-7.405, 4.899, -18.728], [-9.086, 2.043, -18.699], [-12.345, 1.684, -18.68], [-5.921, 2.292, -18.134], [-0.612, 5.769, -18.009], [-13.327, 4.621, -17.049], [-14.328, 1.658, -16.859], [-10.949, 3.155, -16.926], [-7.8, 0.748, -16.583], [-2.8, 4.656, -16.53], [-0.533, 3.234, -16.1], [-5.56, 4.946, -16.061], [-10.412, 0.441, -16.152], [-3.359, 1.76, -15.851], [-8.494, 3.468, -15.883], [-6.011, 2.365, -15.303], [-12.648, 2.317, -14.974], [-15.335, 0.552, -14.556], [-12.622, 5.177, -14.237], [-5.004, 0.682, -13.877], [-7.71, 0.586, -13.944], [-9.995, 2.005, -13.897], [-1.705, 2.041, -13.835], [-2.316, 4.736, -13.768], [-10.092, 4.641, -13.681], [-15.083, 3.274, -13.563], [-5.792, 3.866, -13.257], [-14.036, 1.308, -12.232], [-0.197, 4.894, -12.056], [-3.69, 1.83, -11.986], [-11.855, 4.102, -11.867], [-7.903, 4.364, -11.91], [-3.824, 4.411, -11.612], [-9.811, 2.761, -11.541], [-5.752, 1.537, -9.925], [-2.01, 1.465, -9.835], [-13.73, 1.326, -9.863], [-11.75, 5.57, -9.885], [-9.741, 1.33, -9.732], [-7.657, 5.684, -9.847], [-0.055, 5.676, -9.739], [-3.938, 5.671, -9.489], [-13.721, 2.769, -7.932], [-1.971, 2.712, -7.849], [-5.885, 2.712, -7.881], [-9.779, 2.743, -7.827], [-0.006, 4.14, -7.878], [-11.744, 4.169, -7.887], [-7.814, 4.192, -7.894], [-3.926, 4.121, -7.702], [-11.785, 0.051, -5.911], [-13.747, 1.405, -5.943], [-7.843, 0.036, -5.902], [-9.807, 1.385, -5.884], [-3.926, 0.086, -5.837], [-5.899, 1.395, -5.891], [0.023, 0.037, -5.91], [-1.942, 1.382, -5.882], [-11.791, 4.171, -3.931], [-13.756, 2.732, -3.931], [-7.861, 4.171, -3.931], [-9.826, 2.732, -3.931], [-3.93, 4.171, -3.931], [-5.896, 2.732, -3.931], [0.0, 4.171, -3.931], [-1.965, 2.732, -3.931], [-11.791, 0.049, -1.965], [-13.756, 1.39, -1.965], [-7.861, 0.049, -1.965], [-9.826, 1.39, -1.965], [-3.93, 0.049, -1.965], [-5.896, 1.39, -1.965], [0.0, 0.049, -1.965], [-1.965, 1.39, -1.965], [-11.791, 4.171, 0.0], [-13.756, 2.732, 0.0], [-7.861, 4.171, 0.0], [-9.826, 2.732, 0.0], [-3.93, 4.171, 0.0], [-5.896, 2.732, 0.0], [0.0, 4.171, 0.0], [-1.965, 2.732, 0.0], [-11.791, 0.049, 1.965], [-13.756, 1.39, 1.965], [-7.861, 0.049, 1.965], [-9.826, 1.39, 1.965], [-3.93, 0.049, 1.965], [-5.896, 1.39, 1.965], [0.0, 0.049, 1.965], [-1.965, 1.39, 1.965], [-11.791, 4.171, 3.931], [-13.756, 2.732, 3.931], [-7.861, 4.171, 3.931], [-9.826, 2.732, 3.931], [-3.93, 4.171, 3.931], [-5.896, 2.732, 3.931], [0.0, 4.171, 3.931], [-1.965, 2.732, 3.931], [-11.763, 0.031, 5.867], [-13.761, 1.356, 5.847], [-7.839, 0.081, 5.852], [-9.817, 1.36, 5.81], [-3.913, -0.022, 6.014], [-5.86, 1.378, 5.887], [-0.058, 0.082, 5.899], [-2.006, 1.433, 5.997], [-11.686, 4.036, 7.74], [-7.92, 4.233, 7.816], [-13.805, 2.828, 7.674], [-5.96, 2.749, 7.813], [-0.029, 4.32, 7.985], [-9.679, 2.554, 7.834], [-3.98, 4.203, 8.145], [-1.996, 2.678, 8.112], [-11.644, 5.665, 9.49], [-13.703, 1.26, 9.502], [-9.109, 0.959, 9.673], [-15.498, 2.905, 10.192], [-6.426, 1.416, 9.798], [-7.492, 4.176, 10.465], [-4.316, 5.824, 10.198], [-2.086, 1.447, 10.614], [-13.014, 4.479, 11.364], [-15.399, 5.646, 11.43], [-1.66, 3.899, 11.518], [-12.368, 1.973, 11.682], [-10.293, 5.143, 11.913], [-9.536, 2.64, 11.647], [-7.344, 1.3, 12.224], [-5.325, 4.331, 12.193], [-2.884, 5.172, 13.311], [-0.271, 2.456, 13.443], [-7.847, 4.016, 13.48], [-12.961, 5.112, 13.952], [-10.422, 2.122, 14.04], [-5.617, 5.887, 14.154], [-0.033, 5.321, 14.261], [-13.201, 2.347, 14.442], [-2.932, 2.195, 14.31], [-10.252, 4.893, 14.673], [-7.766, 0.768, 15.673], [-1.231, 1.012, 16.402], [-15.16, 3.633, 16.422], [-4.171, 0.707, 16.408], [-2.534, 3.796, 16.421], [-5.642, 3.282, 15.533], [-13.908, 0.832, 16.616], [-12.052, 3.83, 16.727], [-8.905, 3.458, 16.589], [-10.87, 1.035, 16.79], [-0.943, 2.656, 19.225], [-15.322, 5.43, 19.052], [-4.095, 2.695, 18.769], [-2.638, 5.45, 19.045], [-6.984, 2.288, 18.488], [-5.943, 5.056, 18.482], [-10.619, 2.756, 19.3], [-8.957, 5.678, 18.842], [-13.629, 2.93, 19.101], [-11.942, 5.549, 19.623], [-1.176, 0.596, 21.879], [-14.846, 3.882, 21.781], [-4.166, 0.648, 21.641], [-2.747, 3.558, 21.68], [-7.172, 0.67, 21.307], [-5.67, 3.364, 21.435], [-10.044, 1.018, 22.076], [-8.557, 3.559, 21.129], [-13.849, 1.191, 21.611], [-11.72, 3.515, 22.045]]}}], "notes_on_the_results": {"notes": ["in cells 1, 2 and 3 the two interfaces together are rich in the semiconductor's anions, as the search could choose among a face's endings and add atoms; a real contact with fewer to draw on could have another barrier", "in all of its cells the two crystals have mixed, so the interface isn't abrupt: the barrier there is that of the mixed layer found, and not of the contact's own crystal and face, and the interface energy includes the heat of that reaction, as far as this thin cell and short search let it go", "the search could add or remove atoms at the chemical potentials given, as if from a reservoir, and the interface energy includes what that gained; had the two crystals been their only source, with pure elements left over or the alloy's proportions shifted, the same cells would give −1.84 J/m², or less if those elements reacted in turn"]}, "run_times": ["structure search with the learned potential PET-MAD, 5 runs (128 to 234 atoms): 526 to 1,129 s each on 16 vCPUs (AMD EPYC).", "r²SCAN relaxation in our DFT code, 3 runs (128 to 182 atoms): 179 to 684 s each on 16 vCPUs (AMD EPYC, Intel Xeon).", "r²SCAN single point in our DFT code (128 atoms): 810 s on 16 vCPUs (AMD EPYC).", "r²SCAN single point in our DFT code, 2 runs (174 to 182 atoms): 187 to 239 s each on 60 vCPUs (AMD EPYC, Intel Xeon)."]}